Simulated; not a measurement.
{"step": "CH3OH* → CH3O* + H*", "covered_by": "acac*, 3 in the cell, or 1.9 a nm²", "abbreviations": {"acac": "acetylacetonate, C5H7O2"}, "face": "Ir(111)", "about": "Part of a network of reactions for the thermal atomic layer deposition of Ir on itself. The slab was cut from the crystal at rev-vdW-DF2's lattice (a = 3.859 Å), and is 11.1 Å thick, with its lowest 67% of atoms held. In rev-vdW-DF2's tests of this slab with Cl, CO and an adatom, a finer k-mesh than the energies' moved an energy of adsorption by up to 0.02 eV (1.0%), a wider cell (where the site was the same) by 0.05 eV (2.3%), and more held layers by 0.06 eV (2.9%), where the percentages are of those energies' mean size.", "method": "Plane-wave PAW DFT in our DFT code. rev-vdW-DF2 made the structures and vibrations, from starts that learned potentials proposed, and r²SCAN+rVV10, optB88-vdW and RPBE are single points on those structures. optB88-vdW is close kin to rev-vdW-DF2, so their agreement shows little. RPBE has no dispersion, so it binds large fragments too weakly, to the slab and to each other. A star marks what is adsorbed. Energies are electronic, with no zero-point energy unless they say so. PET-MAD ran with D3 dispersion. The slab is Ir150, with its lowest 100 atoms held, in a cell of 1.61 nm² by 30 Å, with a dipole correction. Its k-mesh is 2×2 shifted for structures and 3×3 shifted for energies, which are extrapolated from a Gaussian smearing of 0.2 eV. Each energy had a search for lower electronic states. rev-vdW-DF2's also tested for a magnet, and the other methods have spin only where it found one. In a bond or a structure the slab's atoms are marked (s) and the layer's (l), and z is from the slab's highest atom under the layer alone. Atoms count as bonded within 1.22 times the sum of their covalent radii plus 0.1 Å, and hollows of different stacking aren't told apart. Wavenumbers are with the slab held still, so by the reduced mass the stretch of a bond to one of its atoms is too low, by up to about half where that atom is much the lighter. The layer is held still too, so the stretch of a heavy atom's bond to one of its light atoms can be several times too low. The layer's copies are spectators, and whatever the equation names is added to them. Every structure has that same count, which stay whole on the slab but are arranged anew, and its energy is taken against the layer alone, as its own search arranged it, which needn't be the lowest way. What is added can squeeze the spectators into the rest of a small cell, which can cost more than on a wide face at this coverage. Only a metal atom that is added, bare or in a complex, may bond to spectators, and not if one of its ligands is their like. Any other bond to one counts as another species, and so as another step. Whether such a layer would form, or last at a process's temperature, isn't tested here. Each reactant and product is at its lowest found, in a cell of its own with the whole layer.", "the_layer_alone_in_rev-vdW-DF2": {"copies_by_their_bonds": {"C to 1 Ir (×2); O to 1 Ir (×2)": 3}}, "search": "The learned potential PET-MAD began 18 scans and 40 guesses with the bonds half made, tried tops in 64 further arrangements of the spectators, and refined the lowest. DFT tried 3 of its lowest paths, and a lower one may exist. Moves between sites, of the spectators too, are taken to be faster than the step.", "known_errors": ["Against 15 barriers of small molecules on Ru, Rh, Ir and NiAl, derived from measurements (three are those of functionals that match molecular beams, one of them RPBE), the mean absolute error was 0.41 eV (46% of the mean size) in rev-vdW-DF2, 0.50 (55%) in r²SCAN+rVV10, 0.35 (39%) in optB88-vdW and 0.16 (18%) in RPBE. On average rev-vdW-DF2 put the 7 from the gas 0.56 eV (77%) too low, the 5 splittings on the surface 0.29 eV (31%) too low and the 3 recombinations 0.28 eV (22%) too high. In rev-vdW-DF2, 29 differences between them of over 0.2 eV (0.87 on average) were 58% off, and 86% had the right sign. So rev-vdW-DF2 missed our pass mark (0.2 eV and 25%, with differences under 50% off and 85% right in sign). RPBE met it. Trends between faces are barely tested. No measured case had a halogen, a precursor or a large ligand, or was on Mo or a silicide.", "That check is of clean faces. Among spectators only two values were checked, water's binding among O on Ru and CO's barrier to burning among O on Rh (with 0.44 of a layer, against the measured 0.5), and the mean absolute error was 0.18 eV (20% of the mean size) in rev-vdW-DF2, 0.33 (37%) in r²SCAN+rVV10, 0.18 (21%) in optB88-vdW and 0.27 (30%) in RPBE. These are too few for a pass.", "A lower arrangement may exist. A fragment that is no step's reactant has seldom had such a start.", "Of 161 random states and tops on covered faces, a search twice as long from another seed found one lower by over 0.1 eV for 29 (18%), by 1.12 eV at most, and only a higher one for 25. It found one for 1 of the 2 that had none.", "In 14 random cases with no spin in the narrower cells, VASP's r²SCAN+rVV10 gave the saddles' heights over their two ends within 0.008 eV of this program's on average (1.0% of their mean size), and 0.04 eV at worst."], "outcome": "The top is a saddle that was converged on DFT's forces, with a negative curvature along its mode. DFT relaxations from its two sides gave the structures before and after it. Those could stop at 0.05 eV/Å, so either may be a shelf and no true minimum.", "top_above_the_reactants_eV": {"covered": {"rev-vdW-DF2": 0.76, "r²SCAN+rVV10": 0.87, "optB88-vdW": 0.78, "RPBE": 0.61, "range": "0.26 eV, 34% of their mean size (0.11 eV without RPBE)"}, "clean": {"rev-vdW-DF2": 0.7, "r²SCAN+rVV10": 0.77, "optB88-vdW": 0.73, "RPBE": 0.81}}, "top_above_the_free_molecule_eV": {"covered": {"rev-vdW-DF2": -0.05, "r²SCAN+rVV10": -0.15, "optB88-vdW": -0.07, "RPBE": 0.71, "range": "0.86 eV, 351% of their mean size (0.10 eV without RPBE)", "signs": "differ, but only by RPBE's"}, "clean": {"rev-vdW-DF2": 0.0, "r²SCAN+rVV10": -0.13, "optB88-vdW": 0.01, "RPBE": 0.77}}, "top_above_the_products_eV": {"covered": {"rev-vdW-DF2": 0.64, "r²SCAN+rVV10": 0.74, "optB88-vdW": 0.67, "RPBE": 0.43, "range": "0.31 eV, 50% of their mean size (0.10 eV without RPBE)"}, "clean": {"rev-vdW-DF2": 0.55, "r²SCAN+rVV10": 0.67, "optB88-vdW": 0.56, "RPBE": 0.44}}, "reaction_energy_eV": {"covered": {"rev-vdW-DF2": 0.12, "r²SCAN+rVV10": 0.13, "optB88-vdW": 0.12, "RPBE": 0.18, "range": "0.06 eV, 44% of their mean size (0.01 eV without RPBE)", "signs": "agree"}, "clean": {"rev-vdW-DF2": 0.16, "r²SCAN+rVV10": 0.09, "optB88-vdW": 0.17, "RPBE": 0.36}}, "rise_of_the_top_from_the_clean_face_eV": {"rev-vdW-DF2": -0.04, "r²SCAN+rVV10": -0.02, "optB88-vdW": -0.07, "RPBE": -0.06, "range": "0.05 eV, of values near zero (0.05 eV without RPBE)", "signs": "too near zero to tell"}, "rates": {"about": "By transition-state theory, at kT/h over the highest in free energy of the top and the two sides, with no tunnelling, diffusion or count of equivalent paths. Where two fragments meet, a constant is per site, and is to be multiplied by both coverages. The adsorbate's atoms vibrate harmonically on a rigid slab, with imaginary modes and those under 50 cm⁻¹ raised to that, which understates the entropy of what is loosely bound. They leave out the layer's own vibrations and the entropy of its arrangements.", "°C": [200, 300, 400], "forward": {"rev-vdW-DF2_zero_point_change_to_the_top_eV": -0.21, "rev-vdW-DF2_prefactor_over_the_top_at_300_°C_per_s": "8.8e+12", "log10_rate_constant_per_s": {"rev-vdW-DF2": [7.0, 8.1, 8.9], "r²SCAN+rVV10": [5.9, 7.2, 8.1], "optB88-vdW": [6.8, 7.9, 8.7], "RPBE": [8.7, 9.5, 10.1], "range": [2.8, 2.3, 2.0], "range_without_RPBE": [1.1, 0.9, 0.8]}}, "backward": {"rev-vdW-DF2_zero_point_change_to_the_top_eV": -0.06, "rev-vdW-DF2_prefactor_over_the_top_at_300_°C_per_s": "6.0e+12", "log10_rate_constant_per_s": {"rev-vdW-DF2": [6.6, 7.7, 8.5], "r²SCAN+rVV10": [5.5, 6.8, 7.7], "optB88-vdW": [6.3, 7.5, 8.3], "RPBE": [8.8, 9.5, 10.0], "range": [3.3, 2.7, 2.3], "range_without_RPBE": [1.1, 0.9, 0.8]}}, "from_the_gas": {"about": "Of an ideal gas that is trapped at every collision, and then either leaves or takes this step, on 15 sites a nm². It assumes a free way to where the path begins, which may be a ready hole in the layer, so the real chance may be orders of magnitude lower.", "collisions_per_site_and_s_at_10_Pa": [14000.0, 13000.0, 12000.0], "log10_chance_per_collision_if_the_way_in_is_free": {"rev-vdW-DF2": [-2.3, -2.5, -2.6], "r²SCAN+rVV10": [-1.2, -1.6, -1.9], "optB88-vdW": [-2.0, -2.3, -2.5], "RPBE": [-10.3, -9.1, -8.3], "range": [9.1, 7.5, 6.4], "range_without_RPBE": [1.1, 0.9, 0.7]}}}, "in_rev-vdW-DF2": {"apart": {"CH3OH*": "O to 1 Ir", "CH3O*": "O to 1 Ir", "H*": "H to 1 Ir"}, "along_the_path": {"before": {"eV_against_the_top_on_the_structures_mesh": -0.55, "parting_O5–H6_Å": 0.99, "bonded": "no bond to the slab"}, "top": {"eV_against_the_top_on_the_structures_mesh": 0.0, "parting_O5–H6_Å": 1.41, "bonded": "O to 1 Ir; H to 1 Ir"}, "after": {"eV_against_the_top_on_the_structures_mesh": -0.52, "parting_O5–H6_Å": 2.81, "bonded": "O to 1 Ir; H to 1 Ir"}}, "at_the_top": {"bonds_to_the_slab_Å": {"O5–Ir(s)": [2.13], "H6–Ir(s)": [1.77]}, "own_bonds_Å": {"C1–H2": 1.1, "C1–H3": 1.11, "C1–H4": 1.1, "C1–O5": 1.42}, "bader_charge_e": -0.22, "bader_charges_e": {"C1": 0.48, "H2": 0.01, "H3": 0.02, "H4": 0.0, "O5": -0.95, "H6": 0.22}, "work_function_eV": {"the_layer_alone": 4.07, "with_it": 4.02}, "wavenumbers_cm-1": "997i 93 121 220 249 281 375 759 980 1080 1116 1124 1390 1402 1408 2789 2909 2955", "to_the_nearest_spectators_Å": ["O5–H(l) 2.42", "H6–H(l) 2.96", "H3–O(l) 3.15"], "structure_Å": "C1 0.00 0.00 2.82; H2 1.06 -0.32 2.81; H3 -0.61 -0.84 2.42; H4 -0.32 0.21 3.85; O5 -0.17 1.18 2.05; H6 -1.45 1.19 1.44; Ir(s) 0.34 1.09 -0.02; Ir(s) -2.40 1.10 -0.04; H(l) -0.21 3.07 3.56; H(l) -3.92 1.90 2.91; O(l) 0.21 -3.85 2.07"}}, "notes": ["Some of the clean face's values are from a cell of another width.", "In RPBE the reactant lies above the free molecule at this structure, so barriers and rates from that state mean little there."], "doubts": ["The barrier to getting through the layer from the gas has no estimate here, and may be what limits this step."], "run_times": ["a search for a fragment's layers with the learned potential PET-MAD (276 atoms): 7,503 s on 16 vCPUs (AMD EPYC).", "anneals by molecular dynamics, and relaxations with a learned potential, and not DFT (192 atoms): 112 s on one shared H100.", "relaxations with a learned potential, and not DFT (192 atoms): 3 s on one shared H100.", "rev-vdW-DF2 relaxation of a slab in our DFT code, 4 runs (192 atoms): 478 to 902 s each on 16 vCPUs (AMD EPYC).", "a run of our DFT code that needed more memory, 3 runs (192 to 198 atoms): 279 to 839 s each on 16 vCPUs (AMD EPYC, Intel Xeon).", "rev-vdW-DF2 single point on a slab in our DFT code, with a search for lower electronic states, 3 runs (192 to 198 atoms): 755 to 2,795 s each on 32 vCPUs (AMD EPYC, Intel Xeon).", "a search for a fragment's poses with the learned potential PET-MAD (156 atoms): 362 s on 16 vCPUs (AMD EPYC).", "a search for a step's saddles with the learned potential PET-MAD, 2 runs (156 to 198 atoms): 1,888 to 4,171 s each on 16 vCPUs (Intel Xeon).", "a search for a fragment's poses among spectators with the learned potential PET-MAD (198 atoms): 1,034 s on 16 vCPUs (AMD EPYC).", "rev-vdW-DF2 search for a saddle and its ends in our DFT code, with the learned potential PET-MAD choosing the steps (198 atoms): 4,173 s on 16 vCPUs (Intel Xeon).", "r²SCAN+rVV10 single point on a slab in our DFT code, with a search for lower electronic states, 2 runs (192 to 198 atoms): 957 to 1,037 s each on 16 vCPUs (AMD EPYC, Intel Xeon).", "optB88-vdW single point on a slab in our DFT code, with a search for lower electronic states, 2 runs (192 to 198 atoms): 366 to 444 s each on 16 vCPUs (AMD EPYC, Intel Xeon).", "RPBE single point on a slab in our DFT code, with a search for lower electronic states, 2 runs (192 to 198 atoms): 245 to 283 s each on 16 vCPUs (AMD EPYC, Intel Xeon).", "rev-vdW-DF2 single point on a slab in our DFT code, with a search for lower electronic states (192 atoms): 160 s on 16 vCPUs (AMD EPYC).", "rev-vdW-DF2 force constants of an adsorbate by finite differences in our DFT code (198 atoms): 3,032 s on 16 vCPUs (AMD EPYC)."]}